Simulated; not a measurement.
{"formula": "SrRu4Sb12", "space_group": "Im-3", "property": "phonon spectrum", "method": {"name": "harmonic phonons by finite displacements in r²SCAN", "program": "The DFT code for the forces and phonopy 4.13 for the interpolation, with our own scripts for the force constants and sums", "known_error": "In our tests on crystals that r²SCAN makes metals without moments, the entropy at 298 K was typically 2% from the measured one and at worst 13% too low (13 crystals), the highest optical frequency at Γ, without any longitudinal shift, typically 4% and at worst 14% (14), and the zone's boundary wasn't tested."}, "notes": ["The force constants are from frozen waves at 3 distinct wavevectors, on a superlattice that is at least 16 Å across.", "The electrons are smeared by 0.15 eV, which weakens any anomaly that comes from the Fermi surface.", "The sums over the modes are given whether or not the crystal survives to each temperature, and leave out anharmonicity, thermal expansion and the electrons' part.", "The k-points can move a metal's low modes far: in our tests a denser mesh raised one by half in one metal, and made a large imaginary one real in another.", "An instability that the Fermi surface causes between the calculated wavevectors could be missed, as could a weak one to a uniform strain.", "The Debye temperature is that of a Debye spectrum with the same mean frequency, and can lie far from the usual one, which rests on the sound waves.", "The dispersion's lines are in the reciprocal axes of the conventional cell, and run from Γ up to the wave that doubles the primitive cell. A point with * is interpolated, which is least sure for the lowest branches, and can make a real mode imaginary.", "The values leave out spin–orbit coupling."], "structure": {"cell": {"a": 9.355}, "sites": [["Sr", "2a", 0, 0, 0], ["Ru", "8c", 0.25, 0.25, 0.25], ["Sb", "24g", 0, 0.1586, 0.3433]], "relaxed_in": "r²SCAN", "starting_structure": "a calculated one from the Materials Project"}, "values": {"has_imaginary_modes": false, "highest_frequency_cm-1": 221, "optical_frequencies_at_gamma_cm-1": [62, 62, 62, 73, 89, 89, 89, 90, 90, 90, 105, 105, 105, 112, 112, 112, 120, 120, 130, 130, 142, 142, 142, 144, 151, 151, 151, 152, 152, 152, 156, 156, 161, 180, 180, 180, 183, 183, 183, 188, 198, 198, 198, 214, 214, 221, 221, 221], "frequencies_at_zone_boundary_cm-1": {"N": [50, 57, 62, 66, 69, 74, 77, 79, 80, 88, 90, 93, 94, 97, 100, 108, 111, 113, 115, 120, 121, 124, 129, 135, 136, 138, 139, 139, 144, 147, 148, 152, 155, 156, 156, 164, 168, 170, 179, 187, 189, 189, 195, 208, 208, 208, 208, 216, 218, 218, 220], "H": [51, 51, 51, 62, 62, 62, 74, 74, 74, 89, 89, 89, 101, 101, 101, 107, 107, 107, 119, 122, 122, 122, 122, 122, 138, 138, 144, 144, 144, 149, 152, 152, 152, 158, 158, 167, 167, 167, 183, 183, 183, 192, 202, 208, 208, 208, 211, 211, 219, 219, 219]}, "dispersion_cm-1": {"(ζ, 0, 0)": {"ζ = 0": [0, 0, 0, 62, 62, 62, 73, 89, 89, 89, 90, 90, 90, 105, 105, 105, 112, 112, 112, 120, 120, 130, 130, 142, 142, 142, 144, 151, 151, 151, 152, 152, 152, 156, 156, 161, 180, 180, 180, 183, 183, 183, 188, 198, 198, 198, 214, 214, 221, 221, 221], "ζ = 1/2*": [38, 38, 60, 62, 65, 73, 77, 78, 83, 87, 88, 93, 94, 100, 103, 105, 110, 113, 117, 117, 120, 128, 129, 131, 135, 139, 141, 144, 147, 149, 150, 153, 155, 156, 157, 164, 170, 170, 183, 184, 187, 189, 194, 203, 204, 207, 210, 217, 219, 219, 221], "ζ = 1": [51, 51, 51, 62, 62, 62, 74, 74, 74, 89, 89, 89, 101, 101, 101, 107, 107, 107, 119, 122, 122, 122, 122, 122, 138, 138, 144, 144, 144, 149, 152, 152, 152, 158, 158, 167, 167, 167, 183, 183, 183, 192, 202, 208, 208, 208, 211, 211, 219, 219, 219]}, "(ζ, ζ, 0)": {"ζ = 0": [0, 0, 0, 62, 62, 62, 73, 89, 89, 89, 90, 90, 90, 105, 105, 105, 112, 112, 112, 120, 120, 130, 130, 142, 142, 142, 144, 151, 151, 151, 152, 152, 152, 156, 156, 161, 180, 180, 180, 183, 183, 183, 188, 198, 198, 198, 214, 214, 221, 221, 221], "ζ = 1/4*": [29, 36, 54, 61, 67, 69, 72, 82, 83, 86, 91, 93, 95, 98, 104, 105, 107, 114, 114, 123, 127, 130, 132, 134, 134, 137, 142, 146, 146, 148, 152, 153, 155, 155, 157, 164, 171, 173, 179, 185, 188, 188, 192, 200, 201, 203, 212, 215, 220, 221, 221], "ζ = 1/2": [50, 57, 62, 66, 69, 74, 77, 79, 80, 88, 90, 93, 94, 97, 100, 108, 111, 113, 115, 120, 121, 124, 129, 135, 136, 138, 139, 139, 144, 147, 148, 152, 155, 156, 156, 164, 168, 170, 179, 187, 189, 189, 195, 208, 208, 208, 208, 216, 218, 218, 220]}, "(ζ, ζ, ζ)": {"ζ = 0": [0, 0, 0, 62, 62, 62, 73, 89, 89, 89, 90, 90, 90, 105, 105, 105, 112, 112, 112, 120, 120, 130, 130, 142, 142, 142, 144, 151, 151, 151, 152, 152, 152, 156, 156, 161, 180, 180, 180, 183, 183, 183, 188, 198, 198, 198, 214, 214, 221, 221, 221], "ζ = 1/2*": [66, 66, 68, 68, 68, 79, 79, 79, 86, 86, 86, 94, 94, 94, 94, 108, 116, 116, 116, 123, 123, 131, 131, 131, 134, 134, 134, 140, 140, 140, 151, 151, 155, 155, 155, 159, 171, 171, 171, 191, 191, 191, 198, 210, 210, 210, 210, 210, 217, 217, 217], "ζ = 1": [51, 51, 51, 62, 62, 62, 74, 74, 74, 89, 89, 89, 101, 101, 101, 107, 107, 107, 119, 122, 122, 122, 122, 122, 138, 138, 144, 144, 144, 149, 152, 152, 152, 158, 158, 167, 167, 167, 183, 183, 183, 192, 202, 208, 208, 208, 211, 211, 219, 219, 219]}}, "density_of_states": {"bin_width_cm-1": 20, "percent_of_modes": [0, 1, 4, 11, 12, 11, 13, 17, 7, 9, 14, 1]}, "mean_frequency_cm-1": 137, "mean_frequency_by_element_cm-1": {"Sr": 80, "Ru": 175, "Sb": 129}, "debye_temperature_of_the_mean_frequency_K": 263, "widest_gap_cm-1": 0, "zero_point_energy_meV_per_atom": 25.5, "vibrational_free_energy_meV_per_atom": {"50 K": 25, "100 K": 20, "200 K": -2, "298 K": -36, "600 K": -184, "1000 K": -439}, "vibrational_entropy_J_per_K_mol_atoms": {"50 K": 4.4, "100 K": 13.9, "200 K": 28.3, "298 K": 37.7, "600 K": 54.8, "1000 K": 67.4}, "isochoric_heat_capacity_J_per_K_mol_atoms": {"50 K": 9.1, "100 K": 18.0, "200 K": 22.8, "298 K": 24.0, "600 K": 24.7, "1000 K": 24.9}, "isochoric_specific_heat_at_298_K_J_per_g_K": 0.208, "mean_on_site_force_constant_N_per_m": {"Sr": 36, "Ru": 198, "Sb": 132}, "rms_displacement_along_one_axis_at_298_K_Å": {"Sr": 0.127, "Ru": 0.068, "Sb": 0.077}, "rms_displacement_along_one_axis_at_0_K_Å": {"Sr": 0.051, "Ru": 0.033, "Sb": 0.035}}, "ground_state": {"method": "r²SCAN", "program": "dft", "energy_above_hull_meV_per_atom": 0, "magnetic_order": "none"}, "notes_on_the_results": {"notes": ["The zone's boundary is listed only where a wave doubles the cell. The softest mode there has 60% of its kinetic energy on Sb and 32% on Sr, and moves the atoms mostly across the wavevector. Sr moves furthest.", "The spectrum has no gap wider than 6 cm⁻¹."]}, "run_times": {"this_property": ["r²SCAN single point (17 atoms, 6×6×6 k-mesh): 24 s on 4 vCPUs (AMD EPYC).", "r²SCAN single point, 24 runs: from 47 s (17 atoms, 6×6×6 k-mesh) to 7.9 min (34 atoms, 108 k-points) on 16 vCPUs, summing to 70 min.", "phonopy, phonon spectrum and thermal properties from given force constants (17 atoms): 1 s on 4 vCPUs (AMD EPYC).", "phonopy, phonon density of states from given force constants (17 atoms): 2 s on 4 vCPUs (AMD EPYC).", "phonopy, phonon dispersion from given force constants (17 atoms): 1 s on 4 vCPUs (AMD EPYC).", "Together these used 19 vCPU-hours."]}}